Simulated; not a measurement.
{"formula": "Ca2ZrO4", "space_group": "Pbam", "property": "point defect", "of": {"defect": "Ca vacancy"}, "method": {"name": "r²SCAN supercell at one k-point, searched from several starting structures in PBEsol, corrected for its size, and set against HSE06's band edges", "program": "VASP 6.6.1, with our DFT code for the band edges and the permittivity, and pydefect 0.10.1 for the correction", "known_error": "This sort of defect wasn't checked systematically, but donors' levels deeper than 0.1 eV were 0.4 eV from measured ones on average, and anion vacancies' 0.6 eV, and localised holes were up to 0.8 eV too deep; formation energies were 0.5 eV off for Schottky and Frenkel pairs, nearly all in halides, and a like calculation of neutral oxygen vacancies was 0.8 eV off."}, "notes": ["Charges from +2 to −2 were calculated, in a supercell of 84 atoms whose images lie 11.4 Å apart. There, at one mean-value k-point, away from Γ, VASP relaxed 36 defect structures with PBEsol, and then, with r²SCAN, the best at each charge that the defect held. A relaxation stops, often at its first step in the second functional, once it is predicted to gain under 4 meV more in the first or 8 meV in the second, and that gain is counted. One that runs out of steps may have up to 50 meV left. The size correction (after Kumagai and Oba) uses a static permittivity of 13 to 25 by axis.", "At a charge of 0 or above, the vacancy's holes can bond the anions around it in many ways. So further starting structures brought those anions together, or moved one towards the empty site. The most promising new structures, if any, were also relaxed in r²SCAN, and count where it finds them clearly lower. A still lower one isn't ruled out.", "The remaining notes are on the crystal's structure and ground state.", "The gap in r²SCAN is typically 20 to 30% too narrow, by our tests."], "caution": "Some of these results are doubtful; see the notes after them.", "values": {"host_band_gap_eV": 5.46, "stable_charges": [2, -1, -2], "further_charges_may_be_stable": true, "transition_levels": [{"charges": "+2/-1", "above_valence_band_eV": null, "below_conduction_band_eV": null}, {"charges": "-1/-2", "above_valence_band_eV": 1.2, "below_conduction_band_eV": 4.27, "kind": "hole localised at the defect"}], "formation_energy_with_fermi_level_at_valence_band_top_eV": {"+2": 2.8, "+1": 3.56, "0": 4.38, "-1": 4.87, "-2": 6.07}, "formation_energy_with_fermi_level_in_mid_gap_eV": 0.6, "growth_for_these_energies": {"favours_the_defect": "most", "chemical_potentials_from_elements_at_0_K_eV": {"Ca": -5.38}, "in_equilibrium_with": ["O₂ gas at 1000 K and 1 bar", "solid CaZrO₃ from the Materials Project"]}, "opposite_growth": {"chemical_potentials_from_elements_at_0_K_eV": {"Ca": -0.7}, "in_equilibrium_with": ["solid CaO from the Materials Project", "solid Zr₃O from the Materials Project"], "adds_to_formation_energy_eV": 4.68}, "unpaired_electrons": {"+2": 0, "-1": 1, "-2": 0}, "capture_of_a_carrier": {"charge_before": -1, "captures": "electron", "zero_phonon_line_eV": 4.27, "relaxation_energy_eV": 1.19, "mean_phonon_energy_meV": 52, "huang_rhys_factor": 23.0, "classical_barrier_to_nonradiative_capture_eV": 1.98, "emission_peak_if_radiative_eV": 3.07, "emission_width_at_300_K_eV": 0.67}}, "structure": {"cell": {"a": 5.716, "b": 9.854, "c": 3.289}, "sites": [["Ca", "4g", 0.0667, 0.3197, 0], ["Zr", "2b", 0, 0, 0.5], ["O", "4g", 0.2293, 0.0439, 0], ["O", "4h", 0.1389, 0.8055, 0.5]], "relaxed_in": "r²SCAN", "starting_structure": "a calculated one from the Open Quantum Materials Database"}, "ground_state": {"method": "r²SCAN", "program": "our DFT code", "energy_above_hull_meV_per_atom": 0, "magnetic_order": "none"}, "notes_on_the_results": {"notes": ["Aligned by the mean electrostatic potential, HSE06's valence-band top lies 0.74 eV below r²SCAN's, and its conduction-band bottom 0.37 eV above r²SCAN's, whose gap is 4.36 eV with the supercell's settings. Unless it is said below, a deep level stays put while those edges move, so its depth changes by that edge's shift.", "The level (+2/−1) isn't settled, since if the localised hole comes out too deep, it comes out too near the valence band. The crossing (+2/−2) doesn't depend on that, and lies 0.82 eV above the valence-band top. At the level (−1/−2) the hole is localised on a single O (one with 3 Ca and 1 Zr neighbours). Its energy is taken from the orbital that it empties, in the distorted cell with that orbital filled, since r²SCAN would spread it out, and moves with the valence-band top from r²SCAN to HSE06.", "At a charge of −2, its 6 nearest O (at first 2.35 to 2.50 Å away) move about 0.15 Å outwards. At a charge of +2, one O atom nearby moves 2.0 Å, into the empty site, and then has 2 O at 1.50 Å. At a charge of −1 the defect has the localised hole. 78% of its orbital is on one O. The O's bond to Zr, of 2.02 Å, lengthens by 0.21 Å, and its 3 bonds to Ca, of 2.28 Å, lengthen by between 0.06 and 0.10 Å.", "At a charge of 0 it or the atoms near it can rearrange, but the best such structure that was found misses being stable by 0.21 eV where it comes nearest: one O atom nearby moves 1.2 Å, and then has 1 O at 1.52 Å.", "At a charge of −1 the defect can capture an electron from the conduction-band bottom, which frees 4.27 eV. The atoms then move, by 2.2 amu^½ Å in mass-weighted distance, and give 1.19 eV to phonons, so the emission peaks at 3.07 eV. Of that relaxation, 0.36 eV is the correction for the cell's size, mostly for the ions' polarisation beyond it. The motion and its forces are only those within the cell. By the forces that set off that motion, the phonons' mean energy is 52 meV, and so the Huang–Rhys factor is 23. That makes the band 0.59 eV wide at half its height in the cold, and 0.67 eV at 300 K. The two states' parabolas cross 2.0 eV up, which is the classical barrier to capture without light. Any error in HSE06's gap passes into these energies. Stiff modes rule the phonons' mean energy, so the Huang–Rhys factor is a lower bound. The electron is taken from its band's edge, though by this method it first traps itself in this crystal, by 0.38 eV, which would lower the zero-phonon line by as much. In our tests in GaN, this method's emission peaks were 0.15 to 0.9 eV too low.", "By this method a hole also traps itself in the perfect crystal, by 0.45 eV, so no more than the rest of its depth binds it to the defect.", "These numbers aren't settled, and are only for information. Counted from the valence-band top, the runs put the level (+2/−1) at 0.69 eV.", "O₂ is taken as no richer than at 1000 K and 1 bar, and all else is at 0 K. With the Fermi level less than 2.43 eV below the conduction-band bottom its energy is below zero, so it would form until it had pushed the Fermi level back.", "Only the nearest neighbours are listed, so longer bonds may be left out. HSE06 often makes so wide a gap too narrow, by a few tenths of an eV or, in the widest, by over 2 eV, so levels may lie further from one edge or both than is given, and one just inside the true gap may be missed. The edges' error also passes into the formation energies of charged states, and of those with a shallow or localised carrier.", "The remaining notes are on the crystal's structure and ground state.", "Learned potentials relaxed some other structures of this formula and put them higher, and DFT didn't calculate them, so one may still be lower."]}, "run_times": {"this_property": ["Our DFT code, r²SCAN single point (14 atoms, 60 k-points): 12 s on 4 vCPUs (Intel Xeon Platinum 8259CL).", "Our DFT code, HSE06 single point with band energies (14 atoms, 30 k-points, bands at 1 k-point): 30 s on 16 vCPUs (AMD EPYC).", "Our DFT code, r²SCAN single point with band energies (14 atoms, 135 k-points, bands at 4 k-points): 13 s on 4 vCPUs (Intel Xeon 6975P-C).", "Our DFT code, r²SCAN DFPT Γ-point phonons, permittivity and Born charges with their ground state (14 atoms, 60 k-points, further k-points of its own for the field's response): 68 s on 4 vCPUs (Intel Xeon 6975P-C).", "pydefect, finite-size charge corrections, 35 runs: 2 to 3 s each on 4 vCPUs, summing to 82 s.", "Its runs, timed or not, include those on the perfect crystal, and any on an element, but not those behind its hull of competing phases."]}}